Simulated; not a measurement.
{"series": "Wet etching by H₃PO₄, with 3 further water molecules: M(OH)F(H₂O)–OM(OH)₂(H₂O)", "what_changes": "the element M", "about": "These values are gathered from the members' own records, and the series may have further members that aren't given here. A pair of members is compared in the methods that have both. The methods disagree on it if two put it in opposite orders, each by more than any stated margin, and it's otherwise too close to tell if one is within that margin. Signs are counted likewise. A percentage is null where the mean size is within the margin. Agreement between methods doesn't show that they're right.", "quantities": [{"quantity": "the free-energy barrier at 25 °C, in kJ/mol, as the largest rise from the separate reactants, their complex or an intermediate", "methods_and_checks": ["Each cluster is a free molecule, whose name gives the bond that breaks after a dash, or as atoms 1 and 2 of its SMILES, and one step's rate isn't a film's etch rate. The functionals' values are def2-TZVPD single points by PySCF 2.15.1, in SMD water unless another continuum is named, on B3LYP-D4's structures, which a learned potential proposed, and with B3LYP-D4's vibrations. Any CCSD(T) is Psi4 1.11's DLPNO, with MP2's correction to the basis limit and ωB97M-V's solvation. The separate reactants are the cluster alone, and the etchant with its waters, each at 1 mol/L but for water, which is pure. Every method's barrier is along the path whose top is the lowest found by ωB97M-V, though it may start from a minimum beside that path, and every method's highest free energy is on that same path, which needn't be the lowest by the other methods. These calculations missed their check against measurements. ωB97M-V's barriers are 13 kJ/mol (17%) off on average for molecules in water, and order 49 of 53 clearly different pairs rightly, but its differences are about as far off as the measured ones are large. Against films' etch rates it's 27 kJ/mol (30%) off for Si, Ge and their compounds, and 44 (54%) too low for metals' oxides. It orders only 24 of 35 clear pairs of films rightly, and wrongly makes nitride faster than silica in dilute HF, and Ge slower than Si in H₂O₂.", "A metal starts with at most four neighbours here, fewer than it has in many solids, and so may react far more easily than its film. Its levels include its uptake of water, which is taken to be fast, so they aren't like for like with a nonmetal's. It can take up only the case's own few waters, which it shares with any second metal, so it may still have too few."], "members": [{"member": "Al(OH)F(H₂O)–OAl(OH)₂(H₂O)", "note": "Binding first. The cluster's form has OH(Al) and OH(Al)(Al) in place of the named form's O(Al)(Al) and OH₂(Al), since none was found that is clearly lower by ωB97M-V.", "ωB97M-V": 61.0, "PBE0-D3(BJ)": 54.9, "r²SCAN-D4": 56.7, "LC-ωPBE-D3(BJ)": 60.4, "ωB97M-V in C-PCM": 71.4}, {"member": "Ga(OH)F(H₂O)–OGa(OH)₂(H₂O)", "note": "Binding first. The cluster's form has OH(Ga) and OH(Ga)(Ga) in place of the named form's O(Ga)(Ga) and OH₂(Ga), since none was found that is clearly lower by ωB97M-V.", "ωB97M-V": 57.3, "PBE0-D3(BJ)": 48.6, "r²SCAN-D4": 52.1, "LC-ωPBE-D3(BJ)": 53.4, "ωB97M-V in C-PCM": 65.4}, {"member": "In(OH)F(H₂O)–OIn(OH)₂(H₂O)", "note": "Binding first. The cluster's form has OH(In) and OH(In)(In) in place of the named form's O(In)(In) and OH₂(In), since none was found that is clearly lower by ωB97M-V.", "ωB97M-V": 48.1, "PBE0-D3(BJ)": 41.7, "r²SCAN-D4": 44.7, "LC-ωPBE-D3(BJ)": 47.4, "ωB97M-V in C-PCM": 49.6}, {"member": "Sc(OH)F(H₂O)–OSc(OH)₂(H₂O)", "note": "Binding first. The cluster's form has OH(Sc) and OH(Sc)(Sc) in place of the named form's O(Sc)(Sc) and OH₂(Sc), since none was found that is clearly lower by ωB97M-V.", "ωB97M-V": 51.0, "r²SCAN-D4": 44.3, "LC-ωPBE-D3(BJ)": 50.1, "ωB97M-V in C-PCM": 62.5}, {"member": "Y(OH)F(H₂O)–OY(OH)₂(H₂O)", "note": "Binding first. The cluster's form has OH(Y) and OH(Y)(Y) in place of the named form's O(Y)(Y) and OH₂(Y), since none was found that is clearly lower by ωB97M-V. Its record lists a doubt.", "ωB97M-V": 40.7, "PBE0-D3(BJ)": 39.6, "r²SCAN-D4": 35.6, "LC-ωPBE-D3(BJ)": 38.9, "ωB97M-V in C-PCM": 69.3}]}, {"quantity": "the path's highest free energy above the separate reactants at 25 °C, in kJ/mol", "methods_and_checks": ["Each cluster is a free molecule, whose name gives the bond that breaks after a dash, or as atoms 1 and 2 of its SMILES, and one step's rate isn't a film's etch rate. The functionals' values are def2-TZVPD single points by PySCF 2.15.1, in SMD water unless another continuum is named, on B3LYP-D4's structures, which a learned potential proposed, and with B3LYP-D4's vibrations. Any CCSD(T) is Psi4 1.11's DLPNO, with MP2's correction to the basis limit and ωB97M-V's solvation. The separate reactants are the cluster alone, and the etchant with its waters, each at 1 mol/L but for water, which is pure. Every method's barrier is along the path whose top is the lowest found by ωB97M-V, though it may start from a minimum beside that path, and every method's highest free energy is on that same path, which needn't be the lowest by the other methods. These calculations missed their check against measurements. ωB97M-V's barriers are 13 kJ/mol (17%) off on average for molecules in water, and order 49 of 53 clearly different pairs rightly, but its differences are about as far off as the measured ones are large. Against films' etch rates it's 27 kJ/mol (30%) off for Si, Ge and their compounds, and 44 (54%) too low for metals' oxides. It orders only 24 of 35 clear pairs of films rightly, and wrongly makes nitride faster than silica in dilute HF, and Ge slower than Si in H₂O₂.", "A metal starts with at most four neighbours here, fewer than it has in many solids, and so may react far more easily than its film. Its levels include its uptake of water, which is taken to be fast, so they aren't like for like with a nonmetal's. It can take up only the case's own few waters, which it shares with any second metal, so it may still have too few."], "members": [{"member": "Al(OH)F(H₂O)–OAl(OH)₂(H₂O)", "ωB97M-V": -23.3, "PBE0-D3(BJ)": -13.7, "r²SCAN-D4": -28.9, "LC-ωPBE-D3(BJ)": -19.6, "ωB97M-V in C-PCM": -32.8}, {"member": "Ga(OH)F(H₂O)–OGa(OH)₂(H₂O)", "ωB97M-V": -11.7, "PBE0-D3(BJ)": -11.1, "r²SCAN-D4": -26.6, "LC-ωPBE-D3(BJ)": -8.1, "ωB97M-V in C-PCM": -22.2}, {"member": "In(OH)F(H₂O)–OIn(OH)₂(H₂O)", "ωB97M-V": -79.8, "PBE0-D3(BJ)": -63.1, "r²SCAN-D4": -90.0, "LC-ωPBE-D3(BJ)": -71.7, "ωB97M-V in C-PCM": -100.9}, {"member": "Sc(OH)F(H₂O)–OSc(OH)₂(H₂O)", "ωB97M-V": -112.2, "r²SCAN-D4": -110.9, "LC-ωPBE-D3(BJ)": -102.1, "ωB97M-V in C-PCM": -127.4}, {"member": "Y(OH)F(H₂O)–OY(OH)₂(H₂O)", "ωB97M-V": -136.4, "PBE0-D3(BJ)": -121.0, "r²SCAN-D4": -138.8, "LC-ωPBE-D3(BJ)": -132.3, "ωB97M-V in C-PCM": -161.2}]}, {"quantity": "the free energy of the whole reaction with the neutral reagent, between separate molecules with no explicit water at 25 °C, in kJ/mol", "methods_and_checks": ["Each cluster is a free molecule, whose name gives the bond that breaks after a dash, or as atoms 1 and 2 of its SMILES, and one step's rate isn't a film's etch rate. The functionals' values are def2-TZVPD single points by PySCF 2.15.1, in SMD water unless another continuum is named, on B3LYP-D4's structures, which a learned potential proposed, and with B3LYP-D4's vibrations. Any CCSD(T) is Psi4 1.11's DLPNO, with MP2's correction to the basis limit and ωB97M-V's solvation. The separate reactants are the cluster alone, and the etchant with its waters, each at 1 mol/L but for water, which is pure.", "Against eight measured equilibria, ωB97M-V's net reactions are 28 kJ/mol (109%) too favourable for the four in which HF replaces a borate's OH, and 6 (47%) off on average for the rest."], "members": [{"member": "Al(OH)F(H₂O)–OAl(OH)₂(H₂O)", "note": "The form of [OH][Al]([OH])(<-[OH2])[O][Al]([OH])(<-[OH2])[F] that is used has OH(Al) and OH(Al)(Al) in place of the named form's O(Al)(Al) and OH₂(Al), since none was found that is clearly lower by ωB97M-V.", "ωB97M-V": 0.1, "PBE0-D3(BJ)": 4.1, "r²SCAN-D4": 4.8, "LC-ωPBE-D3(BJ)": 1.7, "CCSD(T)": -2.4, "ωB97M-V in C-PCM": 5.0}, {"member": "Ga(OH)F(H₂O)–OGa(OH)₂(H₂O)", "note": "The form of [OH][Ga]([OH])(<-[OH2])[O][Ga]([OH])(<-[OH2])[F] that is used has OH(Ga) and OH(Ga)(Ga) in place of the named form's O(Ga)(Ga) and OH₂(Ga), since none was found that is clearly lower by ωB97M-V.", "ωB97M-V": 1.9, "PBE0-D3(BJ)": 4.1, "r²SCAN-D4": 5.2, "LC-ωPBE-D3(BJ)": 3.1, "CCSD(T)": -0.5, "ωB97M-V in C-PCM": 5.3}, {"member": "In(OH)F(H₂O)–OIn(OH)₂(H₂O)", "note": "The form of [OH][In]([OH])(<-[OH2])[O][In]([OH])(<-[OH2])[F] that is used has OH(In) and OH(In)(In) in place of the named form's O(In)(In) and OH₂(In), since none was found that is clearly lower by ωB97M-V.", "ωB97M-V": -7.0, "PBE0-D3(BJ)": -5.6, "r²SCAN-D4": -1.2, "LC-ωPBE-D3(BJ)": -8.8, "CCSD(T)": -9.0, "ωB97M-V in C-PCM": -4.1}, {"member": "Sc(OH)F(H₂O)–OSc(OH)₂(H₂O)", "note": "The form of [OH][Sc]([OH])(<-[OH2])[O][Sc]([OH])(<-[OH2])[F] that is used has OH(Sc) and OH(Sc)(Sc) in place of the named form's O(Sc)(Sc) and OH₂(Sc), since none was found that is clearly lower by ωB97M-V.", "ωB97M-V": -14.3, "PBE0-D3(BJ)": -11.9, "r²SCAN-D4": -11.5, "LC-ωPBE-D3(BJ)": -14.9, "CCSD(T)": -14.6, "ωB97M-V in C-PCM": 3.3}, {"member": "Y(OH)F(H₂O)–OY(OH)₂(H₂O)", "note": "The form of [OH][Y]([OH])(<-[OH2])[O][Y]([OH])(<-[OH2])[F] that is used has OH(Y) and OH(Y)(Y) in place of the named form's O(Y)(Y) and OH₂(Y), since none was found that is clearly lower by ωB97M-V. The form of O=P(O)(O)[O][Y]([OH])(<-[OH2])[F] that is used has O(P) and OH₂(Y) in place of the named form's OH(P) and OH(Y), since none was found that is clearly lower by ωB97M-V.", "ωB97M-V": -34.1, "PBE0-D3(BJ)": -30.5, "r²SCAN-D4": -30.5, "LC-ωPBE-D3(BJ)": -36.4, "CCSD(T)": -35.2, "ωB97M-V in C-PCM": 18.2}], "agreement": {"margin": 4.0, "all methods": {"on_each_member's_sign": {"agree": 0, "disagree": 1, "too_close_to_tell": 4}, "on_each_pair's_order": {"agree": 2, "disagree": 5, "too_close_to_tell": 3}}, "PBE0-D3(BJ) against ωB97M-V": {"on_each_member's_sign": {"agree": 3, "disagree": 0, "too_close_to_tell": 2}, "on_each_pair's_order": {"agree": 9, "disagree": 0, "too_close_to_tell": 1}, "mean_difference": 2.72, "mean_absolute_difference_as_percent_of_the_mean_size": 23.7, "mean_absolute_difference_in_changes_between_members_as_percent_of_their_mean_size": 7.6}, "r²SCAN-D4 against ωB97M-V": {"on_each_member's_sign": {"agree": 2, "disagree": 0, "too_close_to_tell": 3}, "on_each_pair's_order": {"agree": 9, "disagree": 0, "too_close_to_tell": 1}, "mean_difference": 4.04, "mean_absolute_difference_as_percent_of_the_mean_size": 35.2, "mean_absolute_difference_in_changes_between_members_as_percent_of_their_mean_size": 8.6}, "LC-ωPBE-D3(BJ) against ωB97M-V": {"on_each_member's_sign": {"agree": 3, "disagree": 0, "too_close_to_tell": 2}, "on_each_pair's_order": {"agree": 9, "disagree": 0, "too_close_to_tell": 1}, "mean_difference": -0.38, "mean_absolute_difference_as_percent_of_the_mean_size": 13.1, "mean_absolute_difference_in_changes_between_members_as_percent_of_their_mean_size": 12.5}, "CCSD(T) against ωB97M-V": {"on_each_member's_sign": {"agree": 3, "disagree": 0, "too_close_to_tell": 2}, "on_each_pair's_order": {"agree": 9, "disagree": 0, "too_close_to_tell": 1}, "mean_difference": -1.66, "mean_absolute_difference_as_percent_of_the_mean_size": 14.5, "mean_absolute_difference_in_changes_between_members_as_percent_of_their_mean_size": 6.6}, "ωB97M-V in C-PCM against ωB97M-V": {"on_each_member's_sign": {"agree": 1, "disagree": 1, "too_close_to_tell": 3}, "on_each_pair's_order": {"agree": 2, "disagree": 5, "too_close_to_tell": 3}, "mean_difference": 16.2, "mean_absolute_difference_as_percent_of_the_mean_size": 141.3, "mean_absolute_difference_in_changes_between_members_as_percent_of_their_mean_size": 130.8}}}]}